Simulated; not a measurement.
{"formula": "Mg2FeMoO6", "space_group": "P1", "property": "electric field gradients and quadrupole couplings", "method": {"name": "r²SCAN+U (U = 2.5 eV on Fe and 2.7 eV on Mo)", "program": "dft", "known_error": "In our tests on 74 crystals, none a known magnet or with a U, 83 quadrupole couplings lay typically 10% from the measured ones, but small ones can be far off, and in four salts with nearly degenerate d orbitals Fe's Mössbauer splittings were mostly 1.6 to 3 times too large."}, "notes": ["The gradients are for atoms at rest. Vzz is the tensor's principal value of largest size. A coupling is the size of eQVzz/h, for the isotope's tabulated quadrupole moment Q (Stone, IAEA, INDC(NDS)-0833, 2021). A site's number counts its element's sites in the structure's order.", "The gradients are those of the magnetic state, whose order, uneven filling of the orbitals or slight distortion can give a site a gradient or an asymmetry that the structure's symmetry forbids. Where it makes a site's atoms differ, the largest is given. An NQR line leaves out the hyperfine field of that order, which would split it.", "The remaining notes are on the crystal's structure and ground state.", "In our tests on oxides, the gap in r²SCAN with a U missed measured ones by 0.5 eV on average, and was about as often too wide as too narrow.", "r²SCAN+U can choose the wrong magnetic order, or give one to a crystal that really has none."], "caution": "Some of these results are doubtful; see the notes after them.", "structure": {"cell": {"a": 5.14, "b": 5.152, "c": 5.476, "alpha": 117.19, "beta": 90.99, "gamma": 119.63}, "sites": [["Mg", "1a", 0, 0, 0], ["Mg", "1a", 0.4955, 0.993, 0.4919], ["Fe", "1a", 0.7792, 0.5619, 0.3486], ["Mo", "1a", 0.294, 0.5882, 0.8791], ["O", "1a", 0.1017, 0.7772, 0.1697], ["O", "1a", 0.1915, 0.7581, 0.6842], ["O", "1a", 0.3918, 0.4867, 0.1756], ["O", "1a", 0.5571, 0.4829, 0.6935], ["O", "1a", 0.6753, 0.0599, 0.1626], ["O", "1a", 0.9267, 0.1368, 0.6966]], "relaxed_in": "r²SCAN+U (U = 2.5 eV on Fe and 2.7 eV on Mo)", "starting_structure": "a calculated one from the Alexandria database"}, "values": {"sites": {"Mg1": {"Vzz_1e21_V_per_m2": 1.14, "asymmetry": 0.1, "Vzz_axis": "at 66° to its shortest bond (to O)", "isotope": "25Mg", "quadrupole_coupling_size_MHz": 5.48, "highest_NQR_line_MHz": 1.64}, "Mg2": {"Vzz_1e21_V_per_m2": -0.57, "asymmetry": 0.43, "Vzz_axis": "towards a neighbouring O", "isotope": "25Mg", "quadrupole_coupling_size_MHz": 2.72, "highest_NQR_line_MHz": 0.79}, "Fe": {"Vzz_1e21_V_per_m2": 15.5, "asymmetry": 0.2}, "Mo": {"Vzz_1e21_V_per_m2": 5.4, "asymmetry": 0.62, "isotope": "95Mo", "quadrupole_coupling_size_MHz": 2.87, "highest_NQR_line_MHz": 0.81}, "O1": {"Vzz_1e21_V_per_m2": 4.74, "asymmetry": 0.42, "isotope": "17O", "quadrupole_coupling_size_MHz": 2.93, "highest_NQR_line_MHz": 0.852}, "O2": {"Vzz_1e21_V_per_m2": 2.57, "asymmetry": 0.88, "isotope": "17O", "quadrupole_coupling_size_MHz": 1.59, "highest_NQR_line_MHz": 0.429}, "O3": {"Vzz_1e21_V_per_m2": 4.9, "asymmetry": 0.22, "isotope": "17O", "quadrupole_coupling_size_MHz": 3.04, "highest_NQR_line_MHz": 0.902}, "O4": {"Vzz_1e21_V_per_m2": -2.86, "asymmetry": 0.99, "isotope": "17O", "quadrupole_coupling_size_MHz": 1.77, "highest_NQR_line_MHz": 0.47}, "O5": {"Vzz_1e21_V_per_m2": 4.55, "asymmetry": 0.15, "isotope": "17O", "quadrupole_coupling_size_MHz": 2.82, "highest_NQR_line_MHz": 0.842}, "O6": {"Vzz_1e21_V_per_m2": -2.74, "asymmetry": 0.83, "isotope": "17O", "quadrupole_coupling_size_MHz": 1.7, "highest_NQR_line_MHz": 0.461}}}, "ground_state": {"method": "r²SCAN+U", "program": "dft", "energy_above_hull_meV_per_atom": 77, "magnetic_order": "antiferromagnetic"}, "notes_on_the_results": {"notes": ["Where the asymmetry is near 1, Vzz's sign and axis say little.", "The remaining notes are on the crystal's structure and ground state.", "The electrons with a U may settle in several states, and this is the lowest that a search found in this cell."]}, "run_times": {"this_property": ["r²SCAN+U single point with electric field gradients (20 atoms, 196 k-points, spin-polarised): 92 s on 16 vCPUs (AMD EPYC)."]}}